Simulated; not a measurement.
{"formula": "IrPtZnGa", "space_group": "Pmmm", "property": "Mössbauer parameters", "of": {"nucleus": "193Ir"}, "method": {"name": "r²SCAN", "program": "dft", "known_error": "These runs use's own PAW data, which differ from the ground state's."}, "notes": ["Spin–orbit coupling is left out, which can move the gradients at and beside Ir and Pt. In our tests it moved some heavy elements' by next to nothing, and Bi's in Bi₂Se₃ by over half."], "values": {"sites": {"Ir": {"isomer_shift_mm_per_s": -1.35, "quadrupole_splitting_mm_per_s": 2.23, "Vzz_1e21_V_per_m2": 13.1, "asymmetry": 0.8, "Vzz_axis": "along a"}}}, "structure": {"cell": {"a": 3.353, "b": 4.06, "c": 4.119}, "sites": [["Ir", "1a", 0, 0, 0], ["Pt", "1g", 0, 0.5, 0.5], ["Zn", "1d", 0.5, 0, 0.5], ["Ga", "1f", 0.5, 0.5, 0]], "relaxed_in": "r²SCAN", "starting_structure": "a calculated one from the Alexandria database"}, "ground_state": {"method": "r²SCAN", "program": "dft", "energy_above_hull_meV_per_atom": 48, "magnetic_order": "none"}, "notes_on_the_results": {"notes": ["The parameters are for atoms at rest. Velocities are for the γ ray of 73 keV. The splitting has the sign of eQVzz, for the ground level's tabulated quadrupole moment Q of +751 mb (Stone, IAEA, INDC(NDS)-0833, 2021).", "By Löwdin's projections in the DFT code, Ir's d orbitals hold 8.32 electrons, and dxy + dx²−y² − (dxz + dyz)/2 − dz² is −0.03, with z along the axis of Vzz. These counts move charge from anions to cations, so they compare only between sites with like neighbours, and to about 0.03 electron. A positive imbalance makes Vzz more positive, but uneven p orbitals, which aren't counted, often outweigh it.", "The isomer shift is against Ir metal, from the density at the nucleus by a straight line that is fitted to the measured shifts of 7 sites. So few sites make the known error itself unsure, and five of them are complex ions, which we calculated in salts of our own choice."]}, "run_times": {"this_property": ["r²SCAN single point with electric field gradients (4 atoms, 18,000 k-points): 92 s on 4 vCPUs (Intel Xeon).", "r²SCAN single point with electric field gradients on a coarser k-mesh as a check (4 atoms, 6,664 k-points): 78 s on 4 vCPUs (Intel Xeon).", "r²SCAN single point (4 atoms, 3,696 k-points): 37 s on 4 vCPUs (AMD EPYC).", "Together these used 14 vCPU-minutes."]}}